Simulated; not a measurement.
{"property": "capture of carriers at a defect's level", "host": "zinc-blende GaP", "formula": "GaP", "space_group": "F-43m", "defect": "Sb on a site of Ga", "symbol": "Sb_Ga", "level": "(0/-1)", "series": ["Capture at the levels of Sb_Ga in zinc-blende GaP", "Capture at the (0/-1) level of Sb_Ga in zinc-blende GaP, alone and with a neighbouring defect", "Capture at the (0/-1) level of defects on a site of Ga in zinc-blende GaP", "Capture at the (0/-1) level of Sb on a cation's site, in several hosts"], "method": "Every value is calculated by DFT, and not measured, in our plane-wave PAW DFT code. Each is under its method's name: the screened hybrid HSE06; DD-r²SCAN, which is r²SCAN with a share of 1/ε∞ = 0.107 of unscreened exact exchange; the middle-range hybrid HISS; or plain r²SCAN, whose gap is too narrow. The cell has 216 sites, on r²SCAN's lattice, with one mean-value k-point and smooth cutoffs centred on 300 eV (HSE06 and HISS) and 360 eV (DD-r²SCAN and r²SCAN). Each charge's start came from a search of many sites, shapes and spins in r²SCAN and HSE06. HSE06 relaxed those starts. To find two states that a downhill path joins, one charge's structure is then given the other charge and relaxed. Each method relaxed both states at those spins, and followed each along the line through the minima, with closed shells kept unpolarised. Lower electronic states were searched for at both minima's structures, and not at the other points. The points take a looser SCF tolerance than the default, which moved a test's energy by under 0.2 meV. Where the carrier leaves its orbital on the defect, the difference of the two curves is extended as a straight line. Levels have Kumagai and Oba's correction (Phys. Rev. B 89, 195205), and count from that method's own band edges. The ions beyond the cell are added, as a second vibration that a point charge displaces, to the relaxation energies, Huang–Rhys factors, light, barriers and cross-sections. Cross-sections follow Alkauskas, Yan and Van de Walle (Phys. Rev. B 90, 075202), on each method's anharmonic curves. All take HSE06's electron–phonon coupling with the bands within 26 meV of the edge, uncorrected for the cell's charge, and a point charge's Sommerfeld factor at HSE06's harmonic mean mass. That analysis is by our own code. There is no spin–orbit coupling, dispersion term, vibrational entropy or narrowing of the gap by vibrations.", "lab_check": {"result": "This kind missed most of the marks that were set before it was compared with measurements. Only its levels passed. The figures are HSE06's, mostly for Si, Ge and GaN, and no gate oxide or silicon nitride was checked.", "levels": "Passed in HSE06 and DD-r²SCAN, and missed in the other two. 55 of 57 were found, and missed by 0.13 eV on average (10% of the gap), and by up to 0.67. DD-r²SCAN's missed by 0.13, HISS's by 0.18 and r²SCAN's by 0.28. Differences within a host missed by 0.14 eV, which is 90% of their mean size, though those over 0.2 eV had the right sign in 93% of pairs. The only three in oxides (Ga₂O₃ and ZnO) were all about 0.4 eV too shallow (34 to 71% of their depth). HSE06's gaps of GaN and AlN are 8% too narrow, and the other hybrids' 5 to 16% too wide. Oxides' gaps may be further off.", "relaxation_energies": "Missed. 20 were too large by 0.17 eV on average (53% of the measured mean), as an offset and not a factor, and the other hybrids' were larger still. In GaN about 0.07 eV of that comes from how the measured ones are defined. Changes within a host were good to 28%, and those over 0.1 eV had the right sign in 96% of pairs. Ten phonon energies were 37% too low, largely as they leave out the ions beyond the cell.", "light": "Missed. All 16 energies were too low, by 0.45 eV on average (17%; DD-r²SCAN's missed by 12% and HISS's by 11%) and by up to 1.3 in ZnO, though changes over 0.2 eV within a host all had the right sign. Ten widths in GaN were within 11% on average, but their order was unreliable.", "cross_sections": "Missed badly. 30 of 44 got a value. The 16 that release under three times their relaxation energy were off by a median factor of 10, and by up to 10⁵. The other 14 were off by a median factor of about 6,000, and by up to 10¹⁰ or more, nearly all too low, as were all 7 at attractive centres.", "barriers": "Missed. The cross-sections' own had a value for only 11, which missed by 0.02 eV on average, or as much as their size. Of the 16 classical barriers on the curves, 8 were under 0.1 eV, and the rest were 0.12 to 2.3 eV. So a high barrier or a small cross-section here doesn't show that the real capture is slow."}, "known_error": "A random sample, of 69 levels of 25 defects, was repeated in HSE06 in a cell about twice as large, at one k-point. In gaps over 2 eV the levels moved by 0.3% of the gap on average, the relaxation energies by 1.5% of their mean and the barriers by 5% of theirs. In narrower gaps those were 1.3%, 7% and 27%, the last mostly in a few cases. Cross-sections typically moved under twofold, but at worst by over 10⁵ (in Ge). By the later, fuller set of those repeats, about one in nine distances between the minima, and one in seven Huang–Rhys factors, moved by 10% or more. Searching 26 crossings in all coordinates changed their barriers by about 20% of their mean, and lowered 5 by over 0.1 eV. In a small cell, VASP's HSE06 repeated 172 sums of the two relaxation energies to 0.3% of their mean in the wider gaps, and to 0.5% in the narrower. In one more it ended in another electronic state, and was 55% higher. A barrier that rests on an extended curve is rough. Searching 47 defects again, with three times the random moves, found a state that was over 0.1 eV lower at 5 of their 154 stable charges (3%), all in oxides.", "definitions": "Q is the mass-weighted distance along the straight line from the higher charge's minimum (x = 0) to the lower's (x = 1). A charge's relaxation energy is its energy at the other's structure above its own minimum. Its phonon energy is from the cell's curvature along Q about that minimum, and its Huang–Rhys factor counts the phonons in its relaxation. A barrier on the curves is the least classical energy at which the two states meet, with the carrier at its band's edge. Tunnelling or a crossing off the line can make a real activation energy far lower, and a repulsive centre's field adds to it. Marcus's is (released − λ)²/4λ, for the mean relaxation energy λ, where the two are within twofold. A capture is inverted if it releases more than the final charge's relaxation energy. Light's energies are vertical ones, between the level and that band's edge. They're given where they lie in the gap and both charges keep the carrier on the defect, and don't show that it glows. A width is at half height, for a Gaussian. It takes one vibration along the line for all those in the cell, and so is narrower than they would give wherever soft and stiff ones both take part. A cross-section is for direct capture by many phonons alone, into one final structure, and is the coefficient over √(3kT/m), with the density-of-states mass. It leaves out capture through excited or hydrogen-like states, other vibrations, Auger capture and light, so a real one can be far larger. The carrier is taken to be in its band, though many oxides trap holes by themselves. A host's atom between the sites, with an empty site beside it, has sometimes just swung aside by about 1 Å, with its bonds whole. A small v is a vacancy.", "notes_with_values_in_HSE06_unless_they_name_another_method": ["Some of these results are doubtful; see the notes after them."], "band_gap_eV": {"HSE06": 2.26, "DD-r²SCAN": 2.35, "HISS": 2.54, "r²SCAN": 1.85}, "level_above_valence_band_eV": {"HSE06": 2.15, "DD-r²SCAN": 2.15, "HISS": 2.4, "r²SCAN": 1.85}, "distance_between_the_minima_u½Å": {"HSE06": 4.68, "DD-r²SCAN": 4.84, "HISS": 4.98, "r²SCAN": 4.75}, "longest_move_of_an_atom_Å": {"HSE06": 0.38, "DD-r²SCAN": 0.4, "HISS": 0.41, "r²SCAN": 0.4}, "part_of_each_relaxation_energy_from_ions_beyond_the_cell_eV": 0.02, "states": [{"charge": 0, "net_spin_μB": 0, "structure_in_HSE06": "One Sb lies 0.39 Å from a 4-fold site of Ga, with 4 P at 2.61 to 2.62 Å.", "relaxation_energy_eV": {"HSE06": 0.27, "DD-r²SCAN": 0.31, "HISS": 0.35, "r²SCAN": 0.28}, "phonon_energy_meV": {"HSE06": 14, "DD-r²SCAN": 15, "HISS": 16, "r²SCAN": 14}, "Huang_Rhys_factor": {"HSE06": 18.0, "DD-r²SCAN": 20.0, "HISS": 21.0, "r²SCAN": 19.0}}, {"charge": -1, "net_spin_μB": 1, "structure_in_HSE06": "One Sb lies 0.77 Å from a 4-fold site of Ga, with 4 P at 2.59 to 2.99 Å and 3 Ga at 3.29 to 3.30 Å.", "relaxation_is_a_rough_one_from_an_extended_curve_in": "HSE06, DD-r²SCAN, HISS and r²SCAN", "relaxation_energy_eV": {"HSE06": 0.29, "DD-r²SCAN": 0.33, "HISS": 0.36, "r²SCAN": 0.24}, "phonon_energy_meV": {"HSE06": 10, "DD-r²SCAN": 10, "HISS": 9, "r²SCAN": 9}, "Huang_Rhys_factor": {"HSE06": 29.0, "DD-r²SCAN": 33.0, "HISS": 37.0, "r²SCAN": 25.0}}], "electron_capture": {"reaction": "Sb_Ga(0) + e⁻ → Sb_Ga(-1)", "centre": "neutral", "energy_released_eV": {"HSE06": 0.11, "DD-r²SCAN": 0.2, "HISS": 0.14, "r²SCAN": 0.0}, "barrier_rests_on_an_extended_curve_in": "DD-r²SCAN", "barrier_on_the_curves_eV": {"HSE06": 0.04, "DD-r²SCAN": 0.02, "HISS": 0.05, "r²SCAN": 0.08}, "Marcus's_barrier_eV": {"HSE06": 0.03, "DD-r²SCAN": 0.01, "HISS": 0.03, "r²SCAN": 0.07}, "absorbed_light_that_frees_the_carrier_eV": {"HSE06": 0.38, "DD-r²SCAN": 0.51, "HISS": 0.48, "r²SCAN": 0.28}, "direct_multiphonon_cross_section_at_300_K_cm²": {"HSE06": 3e-15, "DD-r²SCAN": 8.3e-15, "HISS": 2.1e-15, "r²SCAN": 3.7e-16}, "its_range_among_the_hybrids_in_decades": 0.6, "in_HSE06": {"coupling_eV_per_u½Å": 0.011, "coupling_taken_at": "Sb_Ga(-1)", "Sommerfeld_factor_at_300_K": 1.0, "coefficient_at_300_K_cm³_per_s": 5.6e-08, "cross_section_cm²": {"150 K": 1.7e-15, "450 K": 3.1e-15}, "its_activation_energy_near_300_K_eV": 0.01}}, "hole_capture": {"reaction": "Sb_Ga(-1) + h⁺ → Sb_Ga(0)", "centre": "attractive", "energy_released_eV": {"HSE06": 2.15, "DD-r²SCAN": 2.15, "HISS": 2.4, "r²SCAN": 1.85}, "barrier_on_the_curves_eV": {"HSE06": "not found, as the level stops moving", "DD-r²SCAN": "not found, as the level stops moving", "HISS": "not found, as the level stops moving", "r²SCAN": "not found, as the level stops moving"}, "Marcus's_barrier_eV": {"HSE06": "over 2.5", "DD-r²SCAN": "over 2.5", "HISS": "over 2.5", "r²SCAN": 2.41}, "emitted_light_eV": {"HSE06": 1.87, "DD-r²SCAN": 1.84, "HISS": 2.06, "r²SCAN": 1.57}, "its_width_at_0_K_eV": {"HSE06": 0.11, "DD-r²SCAN": 0.11, "HISS": 0.11, "r²SCAN": 0.11}, "no_cross_section": "The curves give none."}, "agreement_between_methods": {"the_level_lies": {"in the gap's upper half": "HSE06, DD-r²SCAN and HISS", "outside the gap": "r²SCAN"}, "the_electron's_capture_is": {"not inverted": "HSE06, DD-r²SCAN, HISS and r²SCAN"}, "the_hole's_capture_is": {"inverted": "HSE06, DD-r²SCAN, HISS and r²SCAN"}, "range_of_λ_among_the_hybrids_as_percent_of_its_mean": 22}, "atoms_in_HSE06": {"orbital_that_takes_the_carrier": "By Löwdin's projections at x = 0.5 and one k-point, which can make like atoms differ, it has 33% on Sb1 (mostly p) and 17% on P1 (mostly p), and 6% on the half of the atoms that is furthest from the defect.", "bonds_and_near_distances_that_change_most_Å_from_0_to_-1": ["P1–Sb1 2.607 → 2.988", "Ga1–P1 2.393 → 2.334", "Ga2–P1 2.393 → 2.334", "Ga3–P1 2.393 → 2.334", "P2–Sb1 2.620 → 2.588", "P4–Sb1 2.620 → 2.589"], "columns": "atom | place at x = 0, in Å from the defect's middle | move to x = 1, in Å | moments at x = 0 and 1, in μB | Bader charges likewise", "nearest_atoms": ["Sb1 | 0.00 0.00 0.00 | 0.22 -0.22 0.22 | 0.00 0.31 | 0.82 0.57", "P1 | -1.51 1.50 -1.50 | 0.00 0.00 0.00 | 0.00 0.12 | -0.90 -0.89", "P2 | -1.88 -1.29 1.29 | 0.03 -0.02 0.02 | 0.00 0.06 | -0.95 -0.96", "P3 | 1.29 1.88 1.29 | 0.02 -0.02 0.02 | 0.00 0.06 | -0.95 -0.96", "P4 | 1.29 -1.29 -1.88 | 0.02 -0.02 0.02 | 0.00 0.06 | -0.95 -0.96", "Ga1 | -0.18 2.91 -2.91 | -0.09 -0.01 0.01 | 0.00 0.02 | 0.97 0.96", "Ga2 | -2.91 0.18 -2.91 | 0.01 0.09 0.01 | 0.00 0.02 | 0.97 0.96", "Ga3 | -2.91 2.91 -0.18 | 0.01 -0.01 -0.09 | 0.00 0.02 | 0.97 0.96"]}, "curves_in_HSE06": {"columns": "x | Q in u½Å | the cell's energy in eV above its own minimum, of Sb_Ga(0) | of Sb_Ga(-1). Brackets mark a point that the curve leaves out, as one charge's electrons are changing their state there or before it, and a dash one that wasn't obtained.", "points": ["-1.50 | -7.01 | 2.670 | –", "-1.20 | -5.59 | 1.454 | –", "-0.86 | -4.03 | 0.639 | –", "-0.58 | -2.72 | 0.252 | (0.557)", "0.00 | 0.00 | 0.000 | (0.257)", "0.25 | 1.17 | 0.029 | 0.146", "0.50 | 2.34 | 0.094 | 0.062", "0.75 | 3.51 | 0.172 | 0.015", "1.00 | 4.68 | 0.251 | 0.000", "1.75 | 8.20 | 0.526 | 0.158", "2.41 | 11.29 | 1.001 | 0.670", "2.94 | 13.77 | 1.678 | 1.425", "3.51 | 16.41 | (2.771) | 2.612"]}, "host_crystal": {"primitive_cell_Å": ["2.7260 -2.7260 0.0000", "-2.7260 0.0000 -2.7260", "2.7260 2.7260 0.0000"], "supercell_matrix": [[-3, -6, -3], [-3, 0, 3], [-3, 0, -3]], "nearest_image_Å": 16.4, "means_over_directions_in_r²SCAN": {"optical_permittivity": 9.38, "static_permittivity": 11.4, "mean_longitudinal_optical_phonon_meV": 49}, "masses_of_one_band_and_valley_in_HSE06": {"electron": {"density_of_states": 0.38, "harmonic_mean": 0.3}, "hole": {"density_of_states": 0.66, "harmonic_mean": 0.23}}}, "notes_on_the_results": {"notes_with_values_in_HSE06_unless_they_name_another_method": ["In HSE06, DD-r²SCAN, HISS and r²SCAN the level stops moving along the line before it reaches the valence band. An excited state, which an extended curve may follow, or other motions could still take it there, so this doesn't show that holes are captured slowly.", "In r²SCAN the level lies outside the gap, so one of the two charges would give up its carrier to a band.", "In this host bonds that should be equal can come out slightly unequal. "]}, "run_times": ["HSE06 relaxation and search for lower electronic states in our DFT code, 3 runs (216 atoms): 24 to 34 s each on one H100.", "HSE06 in our DFT code: both charges' relaxations, the points of both curves, and the searches for lower electronic states (216 atoms): 209 s on one H100.", "HSE06 relaxation of the perfect supercell, and band edges in the primitive cell, in our DFT code (216 atoms): 12 s on one H100.", "HSE06 electron–phonon couplings with the band edges in our DFT code (216 atoms): 233 s on one H100.", "DD-r²SCAN in our DFT code: both charges' relaxations, the points of both curves, and the searches for lower electronic states (216 atoms): 299 s on one H100.", "DD-r²SCAN relaxation of the perfect supercell, and band edges in the primitive cell, in our DFT code (216 atoms): 23 s on one H200.", "HISS in our DFT code: both charges' relaxations, the points of both curves, and the searches for lower electronic states (216 atoms): 355 s on one H100.", "HISS relaxation of the perfect supercell, and band edges in the primitive cell, in our DFT code (216 atoms): 26 s on one H100.", "r²SCAN in our DFT code: both charges' relaxations, the points of both curves, and the searches for lower electronic states (216 atoms): 1,864 s on 32 vCPUs (AMD EPYC 9755).", "r²SCAN relaxation of the perfect supercell, and band edges in the primitive cell, in our DFT code (216 atoms): 112 s on 32 vCPUs (Intel Xeon)."]}